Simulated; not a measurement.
{"formula": "Ba2Pd3Ge5", "space_group": "Ibam", "property": "electric field gradients and quadrupole couplings", "method": {"name": "r²SCAN", "program": "our DFT code", "known_error": "In our tests on 74 crystals, 83 quadrupole couplings of various elements lay typically 10% from the measured ones, and within 25% four times in five, though small ones can be far off."}, "notes": ["The gradients are for atoms at rest. Vzz is the tensor's principal value of largest size. A coupling is the size of eQVzz/h, for the isotope's tabulated quadrupole moment Q (Stone, IAEA, INDC(NDS)-0833, 2021). A site's number counts its element's sites in the structure's order."], "caution": "Some of these results are doubtful; see the notes after them.", "values": {"sites": {"Ba": {"Vzz_1e21_V_per_m2": 2.54, "asymmetry": 0.75, "Vzz_axis": "at 47° to its shortest bond (to Ge)", "isotope": "137Ba", "quadrupole_coupling_size_MHz": 14.5, "highest_NQR_line_MHz": 7.9}, "Pd1": {"Vzz_1e21_V_per_m2": -2.7, "asymmetry": 0.94, "isotope": "105Pd", "quadrupole_coupling_size_MHz": 43.2, "highest_NQR_line_MHz": 11.5}, "Pd2": {"Vzz_1e21_V_per_m2": -2.3, "asymmetry": 0.82, "isotope": "105Pd", "quadrupole_coupling_size_MHz": 36.7, "highest_NQR_line_MHz": 10.0}, "Ge1": {"Vzz_1e21_V_per_m2": -8.53, "asymmetry": 0.37, "isotope": "73Ge", "quadrupole_coupling_size_MHz": 40.4, "highest_NQR_line_MHz": 6.66}, "Ge2": {"Vzz_1e21_V_per_m2": -10.7, "asymmetry": 0.06, "isotope": "73Ge", "quadrupole_coupling_size_MHz": 50.6, "highest_NQR_line_MHz": 8.43}, "Ge3": {"Vzz_1e21_V_per_m2": -4.43, "asymmetry": 0.43, "isotope": "73Ge", "quadrupole_coupling_size_MHz": 21.0, "highest_NQR_line_MHz": 3.45}}}, "structure": {"cell": {"a": 10.538, "b": 12.731, "c": 6.34}, "sites": [["Ba", "8j", 0.2411, 0.3726, 0], ["Pd", "4a", 0, 0, 0.25], ["Pd", "8j", 0.1143, 0.6312, 0], ["Ge", "4b", 0.5, 0, 0.25], ["Ge", "8g", 0, 0.2419, 0.25], ["Ge", "8j", 0.1345, 0.1159, 0]], "relaxed_in": "r²SCAN", "starting_structure": "a calculated one from the Alexandria database"}, "ground_state": {"method": "r²SCAN", "program": "our DFT code", "energy_above_hull_meV_per_atom": 26, "magnetic_order": "none"}, "notes_on_the_results": {"notes": ["The gradient at Pd1 and Pd2 is what is left of large parts that cancel. In our repeats of gradients over 0.3 × 10²¹ V/m² that passed our other checks, our DFT code's and VASP's sizes differed by over a quarter at 3 of 36 sites of Pd and 12 of 55 of Pt.", "At Pd1, Pd2, Ge1, Ge2 and Ge3, a coarser mesh of k-points may change the gradient by up to a quarter, or by 0.04 × 10²¹ V/m² where it is small.", "Where the asymmetry is near 1, Vzz's sign and axis say little."]}, "run_times": {"this_property": ["Our DFT code, r²SCAN single point with electric field gradients, 2 runs (20 atoms): 12 s (256 k-points) and 81 s (540 k-points) on 16 vCPUs."]}}